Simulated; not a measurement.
{"formula": "Pt6AuGa", "space_group": "P4/mmm", "property": "Mössbauer parameters", "of": {"nucleus": "197Au"}, "method": {"name": "r²SCAN", "program": "dft", "known_error": "Those of linear gold(I) were 11 to 38% too small, and those of square-planar gold(III) up to 1.9 mm/s off, most of all where the measured one is near zero."}, "notes": ["Spin–orbit coupling is left out, which can move the gradients at and beside Pt and Au. In our tests it moved some heavy elements' by next to nothing, and Bi's in Bi₂Se₃ by over half."], "structure": {"cell": {"a": 3.944, "c": 7.903}, "sites": [["Pt", "1a", 0, 0, 0], ["Pt", "1b", 0, 0, 0.5], ["Pt", "4i", 0, 0.5, 0.2603], ["Au", "1c", 0.5, 0.5, 0], ["Ga", "1d", 0.5, 0.5, 0.5]], "relaxed_in": "r²SCAN", "starting_structure": "a calculated one from the Alexandria database"}, "values": {"sites": {"Au": {"isomer_shift_mm_per_s": null, "quadrupole_splitting_mm_per_s": 0.17, "Vzz_1e21_V_per_m2": 1.59, "asymmetry": 0, "Vzz_axis": "along c"}}}, "ground_state": {"method": "r²SCAN", "program": "dft", "energy_above_hull_meV_per_atom": 55, "magnetic_order": "none"}, "notes_on_the_results": {"notes": ["The parameters are for atoms at rest. Velocities are for the γ ray of 77.3 keV. The splitting has the sign of eQVzz, for the ground level's tabulated quadrupole moment Q of +547 mb (Stone, IAEA, INDC(NDS)-0833, 2021).", "At Au the isomer shift comes out as −0.15 mm/s.", "At Au, a coarser mesh of k-points changes the quadrupole splitting by 0.02 mm/s.", "By Löwdin's projections in the DFT code, Au's d orbitals hold 9.65 electrons, and dxy + dx²−y² − (dxz + dyz)/2 − dz² is −0.02, with z along the axis of Vzz. These counts move charge from anions to cations, so they compare only between sites with like neighbours, and to about 0.03 electron. A positive imbalance makes Vzz more positive, but uneven p orbitals, which aren't counted, often outweigh it.", "The isomer shift is against a source in Pt, from the density at the nucleus by a straight line that is fitted to the measured shifts of 12 sites. It misses those by nearly a fifth of their range, so the shift isn't given as a value."]}, "run_times": {"this_property": ["r²SCAN single point with electric field gradients (8 atoms, 3,150 k-points): 86 s on 4 vCPUs (Intel Xeon).", "r²SCAN single point with electric field gradients on a coarser k-mesh as a check (8 atoms, 1,536 k-points): 39 s on 4 vCPUs (Intel Xeon).", "r²SCAN single point (8 atoms, 810 k-points): 25 s on 4 vCPUs (AMD EPYC).", "Together these used 10 vCPU-minutes."]}}